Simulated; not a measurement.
{"formula": "SnV4S8", "space_group": "F-43m", "property": "phonon spectrum", "method": {"name": "harmonic phonons by finite displacements in r²SCAN", "program": "The DFT code for the forces and phonopy 4.13 for the interpolation, with our own scripts for the force constants and sums", "known_error": "In our tests of r²SCAN on magnetic insulators, mostly with a U, the highest optical frequency at Γ, without any longitudinal shift, was typically 1% from the measured one and at worst 35% (17 crystals), and the entropy, which lacks the spins' part, up to 22% too low (4)."}, "notes": ["The force constants are from frozen waves at 4 distinct wavevectors, on a superlattice that is at least 14 Å across.", "Its magnetic state has less symmetry than its space group, as has any distortion that comes with it, which can split modes, and where it makes two kinds of one named point, the softer is listed.", "The sums over the modes are given whether or not the crystal survives to each temperature, and leave out anharmonicity, thermal expansion and the spins' part.", "An instability between the calculated wavevectors could be missed, as could a weak one to a uniform strain.", "The Debye temperature is that of a Debye spectrum with the same mean frequency, and can lie far from the usual one, which rests on the sound waves.", "The dispersion's lines are in the reciprocal axes of the conventional cell, and run from Γ up to the wave that doubles the primitive cell. A point with * is interpolated, which is least sure for the lowest branches, and can make a real mode imaginary. The moments make some equivalent directions unlike. Each line is only one of those, and its indices don't say which. Without the LO–TO splitting, its longitudinal modes may be too low at ζ = 0, and any interpolated point is less sure.", "The values leave out spin–orbit coupling.", "The remaining notes are on the crystal's structure and ground state.", "r²SCAN can choose the wrong magnetic order, or give one to a crystal that really has none."], "caution": "Some of these results are doubtful; see the notes after them.", "values": {"has_imaginary_modes": false, "highest_frequency_cm-1": 418, "optical_frequencies_at_gamma_cm-1": [110, 110, 121, 123, 133, 133, 168, 168, 175, 185, 202, 202, 210, 210, 211, 220, 235, 241, 263, 277, 277, 288, 296, 296, 302, 308, 316, 321, 349, 349, 355, 369, 385, 408, 408, 415], "frequencies_at_zone_boundary_cm-1": {"L": [66, 69, 92, 95, 122, 124, 133, 134, 146, 149, 151, 186, 187, 195, 200, 212, 213, 229, 231, 238, 242, 243, 266, 273, 292, 295, 300, 301, 308, 313, 322, 338, 352, 355, 375, 392, 400, 405, 418], "X": [84, 84, 98, 98, 117, 124, 131, 131, 137, 151, 154, 154, 174, 206, 206, 224, 225, 225, 235, 235, 238, 266, 267, 267, 279, 296, 296, 297, 305, 313, 330, 335, 352, 352, 379, 395, 402, 402, 413]}, "dispersion_cm-1": {"(ζ, 0, 0)": {"ζ = 0": [0, 0, 0, 110, 110, 121, 123, 133, 133, 168, 168, 175, 185, 202, 202, 210, 210, 211, 220, 235, 241, 263, 277, 277, 288, 297, 297, 302, 308, 316, 321, 349, 349, 355, 369, 385, 408, 408, 415], "ζ = 1/2*": [53, 57, 80, 108, 112, 114, 129, 137, 141, 160, 162, 183, 188, 191, 203, 206, 217, 223, 228, 233, 239, 248, 266, 286, 286, 297, 299, 301, 309, 314, 322, 338, 352, 356, 374, 387, 406, 410, 411], "ζ = 1": [88, 89, 96, 97, 117, 127, 135, 140, 150, 155, 158, 184, 186, 193, 195, 202, 214, 224, 234, 234, 238, 249, 256, 284, 288, 298, 299, 302, 308, 313, 323, 332, 354, 355, 373, 394, 405, 405, 410]}, "(ζ, ζ, 0)": {"ζ = 0": [0, 0, 0, 110, 110, 121, 123, 133, 133, 168, 168, 175, 185, 202, 202, 210, 210, 211, 220, 235, 241, 263, 277, 277, 288, 297, 297, 302, 308, 316, 321, 349, 349, 355, 369, 385, 408, 408, 415], "ζ = 1/2*": [61, 76, 97, 105, 113, 120, 126, 131, 145, 150, 171, 176, 188, 196, 199, 211, 213, 226, 228, 238, 244, 244, 266, 273, 292, 295, 299, 302, 308, 313, 325, 336, 352, 356, 375, 391, 400, 409, 414], "ζ = 1": [84, 84, 98, 98, 117, 124, 131, 131, 137, 151, 154, 154, 174, 206, 206, 224, 225, 225, 235, 235, 238, 266, 267, 267, 279, 296, 296, 297, 305, 313, 330, 335, 352, 352, 379, 395, 402, 402, 413]}, "(ζ, ζ, ζ)": {"ζ = 0": [0, 0, 0, 110, 110, 121, 123, 133, 133, 168, 168, 175, 185, 202, 202, 210, 210, 211, 220, 235, 241, 263, 277, 277, 288, 297, 297, 302, 308, 316, 321, 349, 349, 355, 369, 385, 408, 408, 415], "ζ = 1/4*": [40, 43, 77, 104, 108, 122, 124, 133, 141, 157, 165, 182, 183, 198, 200, 211, 213, 221, 224, 238, 242, 250, 272, 277, 289, 296, 299, 301, 308, 314, 322, 342, 350, 354, 375, 387, 404, 408, 415], "ζ = 1/2": [66, 69, 92, 95, 122, 124, 133, 134, 146, 149, 151, 186, 187, 195, 200, 212, 213, 229, 231, 238, 242, 243, 266, 273, 292, 295, 300, 301, 308, 313, 322, 338, 352, 355, 375, 392, 400, 405, 418]}}, "density_of_states": {"bin_width_cm-1": 25, "percent_of_modes": [0, 1, 2, 5, 8, 9, 5, 7, 9, 10, 4, 10, 10, 3, 7, 4, 8]}, "mean_frequency_cm-1": 240, "mean_frequency_by_element_cm-1": {"Sn": 149, "V": 220, "S": 261}, "debye_temperature_of_the_mean_frequency_K": 460, "widest_gap_cm-1": 13, "branch_groups": [{"branches": 34, "range_cm-1": [0, 356], "kinetic_energy_percent": {"S": 60, "V": 31}}, {"branches": 5, "range_cm-1": [369, 418], "kinetic_energy_percent": {"S": 71, "V": 27}}], "zero_point_energy_meV_per_atom": 44.6, "vibrational_free_energy_meV_per_atom": {"50 K": 44, "100 K": 42, "200 K": 30, "298 K": 8, "600 K": -100, "1000 K": -301}, "vibrational_entropy_J_per_K_mol_atoms": {"50 K": 1.6, "100 K": 6.5, "200 K": 17.2, "298 K": 25.4, "600 K": 41.8, "1000 K": 54.2}, "isochoric_heat_capacity_J_per_K_mol_atoms": {"50 K": 3.8, "100 K": 11.1, "200 K": 19.2, "298 K": 22.0, "600 K": 24.2, "1000 K": 24.7}, "isochoric_specific_heat_at_298_K_J_per_g_K": 0.495, "mean_on_site_force_constant_N_per_m": {"Sn": 215, "V": 175, "S": 144}, "rms_displacement_along_one_axis_at_298_K_Å": {"Sn": 0.079, "V": 0.084, "S": 0.086}, "rms_displacement_along_one_axis_at_0_K_Å": {"Sn": 0.035, "V": 0.044, "S": 0.049}}, "structure": {"cell": {"a": 9.986}, "sites": [["Sn", "4a", 0, 0, 0], ["V", "16e", 0.3924, 0.3924, 0.3924], ["S", "16e", 0.1396, 0.1396, 0.1396], ["S", "16e", 0.6236, 0.6236, 0.6236]], "relaxed_in": "r²SCAN", "starting_structure": "a calculated one, made by putting other elements into a structure from the Materials Project or the Crystallography Open Database and relaxing it with the learned potential PET-OMat"}, "ground_state": {"method": "r²SCAN", "program": "dft", "energy_above_hull_meV_per_atom": 12, "magnetic_order": "antiferromagnetic"}, "notes_on_the_results": {"notes": ["With so small a gap the electrons are smeared by 0.15 eV, as a metal's are, which can put some of them across it.", "The band gap in r²SCAN is too small for Born charges, so the LO–TO splitting is left out near Γ, and the top of each band of modes may be too low. So may the highest frequency, and any gap between the bands may be too wide or not be real.", "The zone's boundary is listed only where a wave doubles the cell. The softest mode there has 43% of its kinetic energy on S, 37% on V and 20% on Sn, and moves the atoms mostly across the wavevector.", "The forces are those of its calculated antiferromagnetic order at 0 K.", "The remaining notes are on the crystal's structure and ground state.", "In its magnetic order, a distortion strains the crystal by up to 1.1% and shifts atoms by up to 0.04 Å, which is averaged out in the structure that is given.", "Calculated moments can open a gap as narrow as this crystal's in one that is really a metal, as r²SCAN's do in TaSe₂, though a real gap may also be wider."]}, "run_times": {"this_property": ["r²SCAN single point, 56 runs (spin-polarised): from 25 s (26 atoms, 108 k-points) to 2.9 min (52 atoms, 54 k-points) on 16 vCPUs, summing to 76 min.", "phonopy, phonon spectrum and thermal properties from given force constants (13 atoms): 2 s on 4 vCPUs (AMD EPYC).", "phonopy, phonon density of states from given force constants (13 atoms): 2 s on 4 vCPUs (AMD EPYC).", "phonopy, phonon dispersion from given force constants (13 atoms): 2 s on 4 vCPUs (AMD EPYC).", "Together these used 20 vCPU-hours."]}}